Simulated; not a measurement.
{"formula": "Mn2S3", "space_group": "P-31c", "property": "band gap", "method": {"name": "HSE06, without phonons or spin–orbit coupling", "program": "dft", "known_error": "In our tests HSE06 left no gap in two magnets that are measured to have one of about 1 eV or more."}, "notes": ["The calculation keeps the crystal's symmetry, so it could miss a gap that needs orbitals or charges to order, or atoms to pair.", "The remaining notes are on the crystal's structure and ground state.", "Without a U, r²SCAN can turn an insulating sulfide or selenide with moments into a metal, as r²SCAN did GaV₄S₈ in our tests, though most such metals had no gap in HSE06 either.", "r²SCAN can give a metal moments that are too large, or that the real one lacks, and can choose the wrong order.", "r²SCAN's large moments on Mn made several metals' volumes over 5% too large in our tests."], "caution": "The crystal's structure or ground state is in some doubt; see the notes after the results.", "values": {"band_gap_eV": 0.0}, "structure": {"cell": {"a": 6.011, "c": 11.734}, "sites": [["Mn", "2b", 0, 0, 0], ["Mn", "2c", "1/3", "2/3", 0.25], ["Mn", "4f", "1/3", "2/3", 0.5065], ["S", "12i", 0.0105, 0.3474, 0.1144]], "relaxed_in": "r²SCAN", "starting_structure": "a guess, made by putting other elements into another crystal's structure, and relaxing or resizing it with learned potentials"}, "ground_state": {"method": "r²SCAN", "program": "dft", "energy_above_hull_meV_per_atom": 41, "band_gap_eV": 0.0, "magnetic_order": "antiferromagnetic"}, "notes_on_the_results": {"notes": ["The remaining notes are on the crystal's structure and ground state.", "In its magnetic order, a distortion strains the crystal by up to 0.8% and shifts atoms by up to 0.05 Å, which is averaged out in the structure that is given."]}, "run_times": {"this_property": ["HSE06 single point with band energies, 2 runs (40 atoms, 20 k-points, bands at 15 k-points, spin-polarised): 3.6 to 4.2 min each on 32 vCPUs (Intel Xeon).", "PBEsol+U single point, 6 runs (40 atoms, 4 k-points, spin-polarised): 20 to 24 s each on 4 vCPUs (Intel Xeon), summing to 2.3 min.", "PBEsol+U search for the lowest filling of the orbitals (40 atoms, 4 k-points, spin-polarised, light settings): 90 s on 4 vCPUs (Intel Xeon).", "Together these used 4.4 vCPU-hours."]}}